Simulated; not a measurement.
{"formula": "CoP2", "space_group": "P2_1/c", "property": "point defect", "of": {"defect": "Se on P's site", "site": ["P", "4e", 0.3424, 0.6262, 0.1327]}, "method": {"name": "HSE06 supercell at one k-point, with the atoms held where r²SCAN left them after a search in PBEsol, and corrected for its size", "program": "VASP 6.6.1, with our DFT code for the band gap and the permittivities, and pydefect 0.10.1 for the correction"}, "notes": ["Charges from +1 to −1 were calculated, in a supercell of 72 atoms whose images lie 10.2 Å apart. There, at one mean-value k-point, away from Γ, VASP relaxed eleven defect structures with PBEsol, and then, with r²SCAN, the best at each charge that the defect held. A relaxation stops, often at its first step in the second functional, once it is predicted to gain under 4 meV more in the first or 8 meV in the second, and that gain is counted. One that runs out of steps may have up to 50 meV left. The size correction (after Kumagai and Oba) uses a static permittivity of 27 to 34 by axis. Of two sites it is on the one that is lowest at a charge of +1, by 0.24 eV in PBEsol. Its other charges were started only there, and on another site its levels may differ.", "Only the nearest neighbours are listed, so longer bonds may be left out.", "A shallow level's depth isn't the hybrid's own, since the model takes its mass and permittivity from the study in r²SCAN. HSE06 may make the gap of a non-magnetic compound of Co far too wide, as it does pyrite's by over 1 eV, so levels may lie nearer one edge or both than is given."], "caution": "Some of these results are doubtful; see the notes after them.", "structure": {"cell": {"a": 5.519, "b": 5.523, "c": 5.586, "beta": 114.34}, "sites": [["Co", "4e", 0.2279, 0.0019, 0.2123], ["P", "4e", 0.1607, 0.1279, 0.8187], ["P", "4e", 0.3424, 0.6262, 0.1327]], "relaxed_in": "r²SCAN", "starting_structure": "a measured one from the Crystallography Open Database"}, "values": {"host_band_gap_eV": 0.77, "stable_charges": [1, 0], "transition_levels": [{"charges": "+1/0", "above_valence_band_eV": 0.75, "below_conduction_band_eV": 0.02, "kind": "shallow donor"}]}, "ground_state": {"method": "r²SCAN", "program": "our DFT code", "energy_above_hull_meV_per_atom": 0, "magnetic_order": "none"}, "notes_on_the_results": {"notes": ["VASP then ran HSE06 on two of the defect's structures and on the perfect cell, with the atoms held. Those are the states that were stable in r²SCAN or might become so, and the hybrid hasn't tested any other charge. The valence-band top is the perfect cell's highest level, moved by r²SCAN's step from its k-point to the true top, and the gap of 0.8 eV is HSE06's by our DFT code.", "As the Fermi level rises through the gap, the defect's charge goes from +1 to 0. (+1/0) is shallow: no deeper state of its electron was found, and a hydrogen-like model with a calculated band mass of 1 free-electron masses binds it by roughly 0.017 eV. No negative state was found to be stable in the gap.", "Counting from the valence-band top, the study from r²SCAN's energies, in the same gap, has (+1/0) shallow, about 0.017 eV from the conduction-band bottom by a hydrogen-like model.", "At a charge of +1, it has 3 Co at 2.31 Å and 1 P at 2.33 Å, where P had 1 P at 2.22 Å and 3 Co at 2.27 Å.", "In HSE06 some of the charge is in a band at a charge of 0, so that state is left out.", "This method can miss carriers that trap themselves on low-spin Co in its oxides, so it may miss one on Co here, and a shallow level may in truth be deep. At a charge of −1 the extra electrons spread widely from each of the search's usual starting structures that settled in PBEsol, whose conduction band lies too low. So four distorted starting structures were relaxed again at a k-point where that band lies 0.16 eV higher. None gave a settled structure with those electrons localised in the gap. A DX centre isn't ruled out.", "These further numbers aren't settled. A state at a charge of 0 isn't counted, since some of the charge is in a band. If it is counted, then by HSE06's own states, at +1 and 0, (+1/0) lies 0.14 eV below the conduction-band bottom. The energy of so spread an electron depends on the cell. At its one k-point, the perfect crystal's lowest empty level lies 0.18 eV above the conduction-band bottom, and the electron gains up to 0.14 eV by exchange with itself.", "The remaining notes are on the crystal's structure and ground state.", "Learned potentials relaxed some other structures of this formula and put them higher, and DFT didn't calculate them, so one may still be lower.", "At its size, the gap in r²SCAN is typically 20 to 40% too narrow, by our tests, and can be under half the real one."], "on_the_method": {"known_error": "Twenty donors' levels were 0.13 eV from measured ones on average, but the eight deeper than 0.1 eV were 0.3 off and the worst 1.2."}}, "run_times": {"this_property": ["Our DFT code, r²SCAN single point (12 atoms, 60 k-points): 7 s on 4 vCPUs (AMD EPYC).", "Our DFT code, HSE06 single point with band energies (12 atoms, 90 k-points, bands at 9 k-points): 2.9 min on 16 vCPUs (AMD EPYC).", "Our DFT code, r²SCAN single point with band energies (12 atoms, 144 k-points, bands at 4 k-points): 14 s on 4 vCPUs (AMD EPYC).", "Our DFT code, r²SCAN DFPT Γ-point phonons, permittivity and Born charges with their ground state (12 atoms, 252 k-points, further k-points of its own for the field's response): 74 s on 16 vCPUs (AMD EPYC).", "pydefect, finite-size charge corrections, 11 runs: 2 to 3 s each on 4 vCPUs, summing to 29 s.", "Its runs, timed or not, include those on the perfect crystal, and the semilocal search for the defect's structures."]}}